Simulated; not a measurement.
{"formula": "La3Ag2Au", "space_group": "P4/mmm", "property": "plasma frequency and Fermi velocity", "method": {"name": "r²SCAN", "program": "The DFT code and BoltzTraP2 26.3.1", "known_error": "In our tests on 28 metals, its plasma frequencies missed the measured ones by 13% in the median and were mostly too high, most of all in the magnets Fe and FeSn, at 1.7 and 2.6 times the measured."}, "notes": ["BoltzTraP2 interpolated the bands from 126 irreducible k-points. The sums over the Fermi surface are at 300 K, without spin–orbit coupling. The plasma frequency is Drude's, unscreened. All electrons are taken to have one mean free path λ, which isn't calculated. Correlations that make electrons heavier are left out."], "values": {"plasma_frequency_eV": 4.82, "rms_fermi_velocity_1e5_m_per_s": 5.86, "resistivity_times_mean_free_path_1e-16_ohm_m2": 13.0, "lowest_plasma_frequency_eV": 4.44, "highest_plasma_frequency_eV": 5.01, "resistivity_times_mean_free_path_along_best_axis_1e-16_ohm_m2": 12.3, "resistivity_times_mean_free_path_along_worst_axis_1e-16_ohm_m2": 14.7}, "structure": {"cell": {"a": 3.81, "c": 11.349}, "sites": [["La", "1a", 0, 0, 0], ["La", "2g", 0, 0, 0.3392], ["Ag", "2h", 0.5, 0.5, 0.166], ["Au", "1d", 0.5, 0.5, 0.5]], "relaxed_in": "r²SCAN", "starting_structure": "a calculated one from the Alexandria database"}, "ground_state": {"method": "r²SCAN", "program": "dft", "energy_above_hull_meV_per_atom": 26, "magnetic_order": "none"}, "notes_on_the_results": {"notes": ["The plasma frequency is 5.01 eV in the ab plane and 4.44 along c, with a root mean square of 4.82. On their own k-mesh, these sums have 0.71 states per eV and atom at the Fermi level.", "The resistivity times λ is 12.3 × 10⁻¹⁶ Ω m² in the ab plane and 14.7 along c, with a harmonic mean of 13.0."]}, "run_times": {"this_property": ["r²SCAN single point with band energies, 2 runs (6 atoms, 256 k-points): 21 s (bands at 56 k-points) and 22 s (bands at 126 k-points) on 4 vCPUs (Intel Xeon).", "r²SCAN single point with band energies (6 atoms, 256 k-points, bands at 320 k-points): 10 s on 16 vCPUs (AMD EPYC).", "BoltzTraP2, band interpolation and Boltzmann transport, 2 runs (6 atoms, 7 bands): 5 s (56 irreducible k-points) and 5 s (126 irreducible k-points) on 4 vCPUs (AMD EPYC).", "Together these used 6.2 vCPU-minutes."]}}